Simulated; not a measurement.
{"subject": "Segregation of B as an interstitial to the metastable form of the coincidence interface of IrAl(110) with O-terminated α-quartz SiO2(0001)", "series": ["Guests as interstitials at the metastable form of the coincidence interface of IrAl(110) with O-terminated α-quartz SiO2(0001), in which the guest changes", "B as an interstitial at the interfaces of IrAl (CsCl type), in which the other material or the faces that meet changes"], "method": "Plane-wave PAW r²SCAN, at a cutoff of 570 eV, with no spin–orbit coupling, zero-point energy or entropy. The periodic cell has 228 sites and one guest for every 1.27 nm² of the interface, 8.5 Å from its images. Its size is fixed, and its second interface, whose atoms are held, is 12.9 Å away across the IrAl. The learned potential PET-MAD proposed forms at the interface from 66 starts, and from more in a second search. r²SCAN relaxed 7 of those forms, mostly the likeliest to be lowest. The perfect crystal, in a cell of 128 sites, was searched likewise. Throughout, the perfect crystal included, the guest is an added atom. It may prefer another sort of site, which isn't compared here. A guest beside a vacancy wasn't tried, and a large one may lie lower there. Nor was it tried on the sites of the SiO2 or inside that, where it may lie lower. Relaxations ran to 0.015 eV/Å, looser than the program's default, on 3 k-points with a Gaussian smearing of 0.25 eV. Each energy is a single point on 19 k-points, at a smearing of 0.15 eV, with a search for lower electronic states, extrapolated to no smearing. In those the program solves a few k-points and interpolates to the rest, which isn't its default, and the search's trials take a coarser mesh. The other cells' meshes are about as dense. The other methods are such single points on r²SCAN's lowest structures, scaled to their own volume of IrAl: PBEsol (510 eV, lengths × 0.9984) and RPBE (510 eV, lengths × 1.0128). Neighbours are an element's atoms up to 1.25 times as far as its nearest. A segregation energy is a form's energy less that of the guest's lowest form in the perfect crystal, so a negative one means that the interface binds it. The perfect crystal's lowest form was also relaxed in r²SCAN in a cell of 432 sites. That changes its lowest energy by -0.14 eV in r²SCAN, and the segregation energies count from there. PBEsol and RPBE take r²SCAN's change. Whether the guest would dissolve or precipitate isn't tested.", "known_errors": "In our tests on 6 cases at interfaces, twice the area moved the lowest segregation energy by 0.04 eV on average (8% of the mean size, and at most 0.11 eV), and the change in the work of separation by 0.07 eV on average (8% of the mean size, and at most 0.18 eV). Harder searches on other potentials found a form over 0.05 eV lower, in the bulk or at the interface, in none of 20 random cases, and on the faces in 4 of 20. None of those tests had a compound wire or SiO2. An added guest in a conducting compound has many forms. Perfect IrAl is barely stable against vacancies, and in r²SCAN slightly unstable. ", "lab_check": "Too few measurements could be compared to pass or fail our segregation energies at interfaces. Against the only one, a loosely measured enthalpy at Al's interface with Al₂O₃, r²SCAN bound the guest too weakly, by 57% of the measured size.", "clean_interface": {"method": "r²SCAN", "surface_cells_of_wire_and_partner": [10, 6], "angle_between_their_shortest_lattice_vectors_deg": 0.0, "wire_strain_percent": 0, "partner_principal_strains_percent": [1.4, -0.6], "wire_thickness_A": 12.9, "partner_thickness_A": 11.5, "wire_atoms_in_a_full_layer": 20, "wire_atoms_added_at_the_interface": 6, "wires_outer_layers": [{"atoms": 6, "spacing_from_the_partners_first_layer_A": 0.52}, {"atoms": 20, "spacing_from_the_partners_first_layer_A": 2.44}], "pairs_across_the_interface": {"Al-O": {"shortest_A": 1.7, "within_2.24_A": {"pairs_per_nm2": 13.4, "mean_A": 1.83}}, "Al-Si": {"shortest_A": 3.05}, "Ir-O": {"shortest_A": 2.27, "within_2.48_A": {"pairs_per_nm2": 0.8, "mean_A": 2.27}}, "Ir-Si": {"shortest_A": 3.68}}, "work_of_separation_J_m2": 6.34, "parted_face": "The faces keep the interface's own arrangement or number of atoms, so they aren't both perfect.", "work_of_adhesion_against_a_perfect_face_J_m2": 5.12, "work_of_parting_one_layer_within_the_wire_J_m2": 3.81, "bonds_that_the_partners_bare_face_formed_A": {"O-O": [1.61, 1.61, 1.61, 1.61, 1.62, 1.62]}, "partner": "Every layer of it has distorted, by 0.19 to 0.88 Å.", "found_by": "learned potentials' searches over translations and the number of the wire's formula units, with the lowest forms relaxed in r²SCAN. The orientation and termination were chosen, and the interface was kept sharp.", "antisites": "The clean interface already has Ir on sites of the crystal's Al (1.3 to 1.4 Å from the plane). Sites here are named by their atoms in the clean cell. So a guest or vacancy in such an atom's place is really on the other sublattice, and its binding includes that antisite's removal, while the other element in its place restores the crystal's order."}, "doubts": ["Some of these results are doubtful; see the notes after them."], "in_the_perfect_crystal": [{"form": "interstitial", "r²SCAN": {"nearest_site_of_the_clean_cell_A": 1.5, "guest_to_neighbours_A": {"Ir": [1.83, 1.83], "Al": [2.21, 2.21, 2.21, 2.21]}, "guest_Voronoi_volume_A3": 9.0, "largest_move_of_the_host_A": 0.33, "guest_Bader_charge_e": -0.34}}, {"form": "interstitial", "r²SCAN": {"nearest_site_of_the_clean_cell_A": 1.5, "guest_to_neighbours_A": {"Al": [1.91, 1.91], "Ir": [2.16, 2.16, 2.16, 2.16]}, "guest_Voronoi_volume_A3": 8.9, "largest_move_of_the_host_A": 0.41, "guest_Bader_charge_e": -1.28, "above_the_lowest_eV": 0.34}}], "at_the_interface": [{"form": "interstitial, 0.2 Å from the plane, towards the SiO2", "such_places_per_nm2": 0.79, "r²SCAN": {"nearest_site_of_the_clean_cell_A": 1.79, "guest_to_neighbours_A": {"O": [1.33]}, "guest_Voronoi_volume_A3": 13.3, "largest_move_of_the_host_A": 1.21, "guest_Bader_charge_e": 1.18, "segregation_energy_eV": -6.17}}, {"form": "interstitial, on the plane", "such_places_per_nm2": 0.79, "r²SCAN": {"nearest_site_of_the_clean_cell_A": 1.6, "guest_to_neighbours_A": {"O": [1.43], "Ir": [1.97, 2.09]}, "guest_Voronoi_volume_A3": 10.8, "largest_move_of_the_host_A": 0.94, "guest_Bader_charge_e": 0.81, "segregation_energy_eV": -5.59}}, {"form": "interstitial, 0.3 Å from the plane", "such_places_per_nm2": 0.79, "r²SCAN": {"nearest_site_of_the_clean_cell_A": 1.9, "guest_to_neighbours_A": {"Ir": [1.93, 2.04, 2.06]}, "guest_Voronoi_volume_A3": 15.5, "largest_move_of_the_host_A": 0.18, "guest_Bader_charge_e": 0.48, "segregation_energy_eV": -5.45}}, {"form": "interstitial, 1.4 Å from the plane", "such_places_per_nm2": 0.79, "r²SCAN": {"nearest_site_of_the_clean_cell_A": 1.47, "guest_to_neighbours_A": {"Ir": [1.97, 2.09, 2.09, 2.29], "Al": [2.22]}, "guest_Voronoi_volume_A3": 12.1, "largest_move_of_the_host_A": 1.24, "guest_Bader_charge_e": -0.13, "segregation_energy_eV": -5.3}}, {"form": "interstitial, 1.5 Å from the plane", "such_places_per_nm2": 0.79, "r²SCAN": {"nearest_site_of_the_clean_cell_A": 1.59, "guest_to_neighbours_A": {"Ir": [1.96, 1.98, 2.2], "Al": [2.23, 2.33]}, "guest_Voronoi_volume_A3": 12.2, "largest_move_of_the_host_A": 0.74, "guest_Bader_charge_e": -0.2, "segregation_energy_eV": -5.12}}, {"form": "interstitial, 2.2 Å from the plane", "such_places_per_nm2": 0.79, "r²SCAN": {"nearest_site_of_the_clean_cell_A": 1.06, "guest_to_neighbours_A": {"Ir": [1.93, 2.13, 2.14, 2.23, 2.25], "Al": [2.23]}, "guest_Voronoi_volume_A3": 10.2, "largest_move_of_the_host_A": 0.95, "guest_Bader_charge_e": 0.27, "segregation_energy_eV": -4.75}}], "lowest_form": {"segregation_energy_eV": {"r²SCAN": -6.17, "PBEsol": -5.77, "RPBE": -5.35}, "agreement": "The methods agree on the sign. In r²SCAN, PBEsol and RPBE the interface binds the guest. They span 0.82 eV, or 13% of the largest."}, "cohesion": {"method": "The cell is parted between its two materials by 13 Å of vacuum, with a dipole correction, and relaxed. The change in the work of separation is the guest's energy on the faces less that in its lowest form at the interface (Rice and Wang's measure), so a positive one strengthens it and a negative one embrittles it. This is ideal brittle parting, with no plasticity, and it matters only as far as the guest gathers there. r²SCAN relaxed 9 of the potential's forms on the faces. The two materials stay joined at the cell's second interface.", "lab_check": "This sort missed its lab check, of the sign of a guest's effect on adhesion. With the guest in the lowest form that counted on either face, r²SCAN (in some cases r²SCAN+rVV10) had the right sign in 12 of 13 cases where it lowers a measured adhesion, and in 6 of 11 where it raises one (3 of 11 before we found values on oxides' faces unsound, and stopped counting them). With the guest kept on the wire's face those were 9 of 13 and 9 of 11. Most of the measurements are loose, and a bare face can be far more reactive than a real one.", "doubts": ["The bare oxygen-rich face is far more reactive than a real one, and the lowest way of pairing its oxygens wasn't searched for.", "Some of these results are doubtful; see the notes after them."], "with_the_guest_on_the_face_of_the_wire": {"form": "added, 1.1 Å beneath the outermost plane of the face of IrAl, though open to the vacuum", "r²SCAN": {"guest_to_neighbours_A": {"Ir": [1.99, 2.0, 2.03], "Al": [2.25, 2.77]}, "largest_move_of_the_host_A": 1.21, "guest_Bader_charge_e": 0.03, "change_in_work_function_eV": -0.05, "segregation_energy_eV": -5.37}, "change_in_work_of_separation_eV_per_guest": {"r²SCAN": 0.8, "PBEsol": 0.72, "RPBE": 0.59}, "at_this_coverage": {"r²SCAN": {"J_m2": 0.1, "percent_of_the_clean_work": 1.6}}, "agreement": "The methods agree on the sign. In r²SCAN, PBEsol and RPBE it raises the work of this parting, which may not be the easiest. They span 0.21 eV, or 26% of the largest."}, "with_the_guest_on_the_face_of_the_other_material": "No value is given. That parting may be the easier one.", "notes_on_the_results": {"doubts": ["In r²SCAN, on the faces, the cell without the guest is magnetic, which may be an artefact.", "The clean IrAl parts more easily within itself, so this isn't where the joint would break, and its own atoms may also gain by staying on the other face.", "So its faces are metastable, and the value of a guest that disturbs them is unsure by up to about 3.0 eV."]}}, "structure": {"about": "The lowest form at the interface, relaxed in r²SCAN, in Å, from the guest outwards. The interface is normal to z.", "cell": [[0.0, 8.467, 0.0], [-14.968, 0.0, 0.0], [-0.596, -0.987, 24.381]], "atoms": "B 0.00 0.00 0.00; O -0.54 -0.24 1.19; Ir 1.21 -0.79 -1.34; Ir -0.41 1.35 -1.66; Al -1.91 -0.76 -1.72; Si -1.61 -0.87 2.25; O -0.65 2.37 1.67; Al -1.90 2.37 0.44; Al 1.63 -2.73 0.29; Ir -0.27 -2.88 -1.90; O -2.38 -2.05 1.52; Ir 2.72 1.42 -1.76; O 2.45 0.30 2.65; O 2.35 -2.18 1.75; Al 1.13 3.38 -1.13; O -2.60 0.33 2.76; O -0.76 -1.36 3.53; Ir -0.32 -0.75 -3.85; Si 0.52 3.37 2.08; Ir -3.42 1.33 -1.58; Si 3.30 -0.95 2.09; O 4.07 -0.42 0.72; Al 1.14 1.36 -3.76; Al 3.91 -0.93 -1.12; Al -2.57 -3.30 0.34; O 1.19 3.98 0.68; Ir -1.81 3.64 -1.56; O 1.65 2.73 3.05; Al -1.86 1.37 -3.77; Ir 2.64 -3.00 -1.91; Al 4.33 1.31 0.25; Si 2.26 1.42 3.80; O -0.12 -3.79 2.79; Ir -3.45 -2.76 -1.87; Ir 2.64 -0.75 -3.93; Si -0.16 -2.78 4.04; O -2.99 3.69 1.32; Al 1.16 -2.89 -3.91; Si -2.76 1.27 4.09; Al -1.84 -2.87 -3.86; O 1.22 0.89 4.93; Al -4.98 -0.91 -1.02; O -1.33 1.49 4.77; Ir -3.37 -0.73 -3.89; Ir -0.34 3.46 -3.90; Al -5.10 1.32 0.30; O 1.31 -2.55 4.61; O -5.36 -0.42 0.81; O 4.82 2.26 1.57; O 4.43 -1.36 3.17; O -3.37 2.70 3.67; Al 4.26 3.52 -1.71; Al 4.11 1.35 -3.86; Si -4.16 3.31 2.41; O -5.13 2.25 1.72; Ir 2.67 3.46 -3.93; Si -0.13 1.11 5.78; Ir 5.59 1.26 -1.87; O 3.69 1.67 4.51; Al 1.15 -0.76 -5.96; Ir -0.35 1.34 -5.97; Ir -3.35 3.47 -3.88; Al -1.84 -0.75 -5.91; Al -4.89 3.52 -1.71; O -1.15 -3.37 5.18; Al -4.83 1.36 -3.79; Al 4.14 -2.87 -3.93; O -3.61 -2.56 4.64; O -3.81 0.64 5.15; Ir 5.61 -2.75 -1.87; O -5.53 -1.34 3.30; O -0.51 -0.24 6.58; Ir -0.34 -2.88 -6.00; Ir 2.64 1.35 -6.01; Ir -6.36 1.32 -1.83; Si -6.41 -0.87 2.02; Si 4.95 -2.76 3.78; Si 2.45 -3.12 5.60; Al -4.87 -2.87 -3.92; O -4.98 -3.83 2.80; O 5.15 -3.79 2.56; Ir 5.61 -0.75 -3.95; Ir -3.34 1.36 -5.97; Al 1.15 3.45 -5.96; Si -5.07 -2.73 3.98; O 3.84 -3.34 4.82; Si -2.61 -3.07 5.80; Si 5.91 3.36 1.99; Al -1.83 3.46 -5.94; Ir 2.64 -2.89 -6.04; O 0.03 2.31 6.84; Ir -6.38 -2.83 -1.89; Al 4.13 -0.76 -5.99; Al 7.11 -0.72 -1.73; Si 4.86 1.08 5.47; Ir -3.34 -2.88 -5.99; Ir -6.33 -0.75 -3.92; O 2.60 -2.05 6.79; O 4.46 -0.35 6.10; O 1.99 3.93 6.20; O -2.53 -1.91 6.92; O -7.27 0.42 2.50; Ir 5.67 3.48 -3.90; Al -4.84 -0.75 -5.97; Al 7.18 -3.01 0.16; O -7.39 -2.00 1.49; O 6.24 0.84 4.68; Si -1.54 -0.87 7.65; Si -5.23 1.11 5.76; O 6.83 3.82 0.73; O -6.21 1.65 4.60; Ir 7.05 3.45 -1.49; Al 4.13 3.46 -5.98; Ir -0.36 -0.76 -8.07; O 6.92 2.84 3.15; O 6.35 -2.53 4.56; Si 3.58 -0.90 7.35; Al 7.12 1.35 -3.90; Si 1.08 3.40 7.43; Ir -6.39 3.48 -3.87; Al 1.15 1.36 -8.12; Ir 5.63 1.35 -6.02; O 2.77 0.34 7.93; Al -4.85 3.46 -5.94; Al -1.84 1.36 -8.10; O -3.18 -4.41 6.50; Si -7.56 1.43 3.73; Ir 2.65 -0.78 -8.10; O -6.12 -3.20 5.10; Al 7.11 -2.85 -3.89; O -2.51 0.27 8.28; O 5.07 2.13 6.69; Al 1.14 -2.89 -8.15; Ir -3.33 -0.76 -8.05; O -5.89 -0.19 6.45; Ir 5.63 -2.90 -6.03; Ir -0.34 3.46 -8.06; Al -1.83 -2.87 -8.10; Ir -6.34 1.35 -6.00; O -5.05 2.26 6.88; O 0.28 -3.84 8.08; O -0.78 -1.61 8.85; O 2.00 2.72 8.55; Ir -6.35 -2.89 -6.01; Ir 2.64 3.47 -8.11; Al 4.12 1.35 -8.14; Si -4.15 3.39 7.59; Al 7.12 -0.76 -5.96; Ir -3.34 3.47 -8.05; Si 2.16 1.22 9.13; Al -4.83 1.36 -8.09; Al 4.15 -2.88 -8.15; O 0.78 0.60 9.61; O -3.23 2.72 8.75; O 4.47 -1.54 8.52; Si -0.36 -3.08 9.35; Al -4.84 -2.87 -8.11; Ir 5.63 -0.76 -8.10; Si -2.77 1.35 9.42; Al 7.13 3.46 -5.99; Si -7.62 -3.08 5.69; Si 5.93 3.31 7.36; O 6.89 3.93 6.22; O 4.97 -4.03 7.96; Si -6.77 -0.88 7.61; Al 1.13 -0.76 -10.16; Ir -0.36 1.38 -10.17; Ir -6.34 -0.77 -8.07; Al -1.83 -0.78 -10.22; Ir 5.63 3.45 -8.10; O -5.12 -3.98 8.29; O -7.62 -2.08 6.96; O -5.74 -1.45 8.73; Ir -0.34 -2.89 -10.19; Ir 2.67 1.34 -10.19; O -1.53 1.29 10.52; Si 4.64 -3.02 9.18; Ir -3.34 1.35 -10.17; O -1.59 -3.92 9.94; Ir -6.33 3.47 -8.07; Al -1.86 3.48 -10.14; Al 7.14 1.35 -8.12; Al 1.17 3.43 -10.28; Ir 2.65 -2.90 -10.22; O 3.11 1.31 10.46; O 7.20 0.16 8.31; O 0.66 -2.91 10.62; Ir -3.33 -2.86 -10.13; Al 4.14 -0.78 -10.30; Si -5.30 -2.83 9.41; O 3.40 -3.52 10.04; Al 7.12 -2.88 -8.13; Al 0.19 0.55 11.24; Al -4.83 -0.76 -10.15; O -3.90 0.90 10.55; O 6.85 2.74 8.57; O -3.94 -2.68 10.29; Al 4.17 3.46 -10.24; Ir 5.63 1.33 -10.22; Al -4.82 3.45 -10.18; Si 7.08 1.37 9.38; Ir 5.63 -2.88 -10.20; Ir -6.33 1.35 -10.16; O 5.90 1.12 10.46; O 5.90 -2.84 10.22; Al -2.69 -3.67 11.27; Ir -0.28 -0.57 -12.16; O -6.51 1.46 10.26; Al -2.52 0.36 11.97; Ir -6.34 -2.88 -10.18; Al 3.58 0.28 11.85; Ir 2.50 -0.57 -12.17; Al 7.15 -0.79 -10.21; Ir 2.16 2.55 12.16; Ir -3.40 -0.65 -12.15; Al -5.48 0.52 11.43; Al 0.58 -3.99 12.04; Ir -0.48 3.63 -12.16; O -6.41 -3.29 10.55; Al 3.49 -3.77 11.78; Al 7.15 3.47 -10.20; Ir -3.30 3.71 -12.13; Ir 5.16 -1.70 12.16; Al 6.51 0.40 12.00; Ir -6.24 -0.53 -12.16; Al -5.46 -3.84 12.09; Al 6.78 -3.78 11.44; Ir 5.76 3.71 -12.18; Ir -6.30 3.58 -12.15"}, "notes_on_the_results": {"doubts": ["The clean interface is only metastable. ", "In r²SCAN, at the interface, the cell without the guest is magnetic, which may be an artefact."]}, "run_times": ["relaxations with the learned potential PET-MAD, which propose the guest's sites, 4 runs (128 to 228 atoms): 200 to 1,040 s each on 16 vCPUs (AMD EPYC, Intel Xeon 6975P-C).", "r²SCAN relaxation, 5 runs (128 to 129 atoms): 101 to 266 s each on 8 vCPUs (AMD EPYC).", "r²SCAN single point, with a search for lower electronic states, in the DFT code, 3 runs (128 to 228 atoms): 34 to 249 s each on one H200.", "r²SCAN single point, with a search for lower electronic states, in the DFT code, 3 runs (128 to 129 atoms): 322 to 614 s each on 16 vCPUs (AMD EPYC, Intel Xeon).", "PBEsol stresses of the perfect crystal, for its lattice, in the DFT code (2 atoms): 8 s on 16 vCPUs (AMD EPYC).", "PBEsol single point, with a search for lower electronic states, in the DFT code, 2 runs (128 to 129 atoms): 106 to 143 s each on 16 vCPUs (AMD EPYC).", "RPBE stresses of the perfect crystal, for its lattice, in the DFT code (2 atoms): 8 s on 16 vCPUs (AMD EPYC).", "RPBE single point, with a search for lower electronic states, in the DFT code (129 atoms): 100 s on 16 vCPUs (AMD EPYC).", "RPBE single point, with a search for lower electronic states, in the DFT code, 3 runs (128 to 228 atoms): 27 to 86 s each on one H200.", "r²SCAN relaxation, 2 runs (228 atoms): 20 to 34 s each on one H200.", "r²SCAN relaxation, 10 runs (228 to 229 atoms): 333 to 1,707 s each on 16 vCPUs (AMD EPYC, Intel Xeon).", "r²SCAN relaxation, 23 runs (228 to 433 atoms): 19 to 57 s each on one H100.", "r²SCAN single point, with a search for lower electronic states, in the DFT code, 7 runs (129 to 433 atoms): 51 to 224 s each on one H100.", "r²SCAN single point, with a search for lower electronic states, in the DFT code, 4 runs (229 atoms): 993 to 1,525 s each on 32 vCPUs (AMD EPYC, Intel Xeon).", "PBEsol single point, with a search for lower electronic states, in the DFT code, 3 runs (229 atoms): 28 to 47 s each on one H100.", "PBEsol single point, with a search for lower electronic states, in the DFT code, 2 runs (228 atoms): 28 to 55 s each on one H200.", "RPBE single point, with a search for lower electronic states, in the DFT code, 3 runs (229 atoms): 34 to 54 s each on one H100."]}